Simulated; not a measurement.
{"material": "R-3m SrSn₂As₂(0001) on P6₃/mmc Nb₄AlC₃(0001)", "family": "joints between two conductors", "design": {"substrate": "Nb4AlC3", "film": "SrSn2As2", "fit": 1}, "method": "One abrupt interface between two stoichiometric slabs in vacuum, at 0 K, with the film strained to the substrate. Indices are on the axes of each space group's standard setting. Each crystal was relaxed beforehand in r²SCAN+rVV10 in VASP. The learned potential PET-MAD ranked its faces and endings, and with D3 chose the arrangement, and but for magnetic metals and some other magnets set the film's thinning and inner displacements and each slab's far face, which DFT holds as they are. r²SCAN+rVV10 in our DFT code (PAW, 480 eV, dipole correction) relaxed up to 6 Å on each side of the interface, and the same atoms of each slab alone, for up to three pairs of endings. The values are those of the pair with the highest work of separation less the cost of its two cuts, which is the potential's less what the bare slabs gain in DFT.", "check_against_measurements": {"summary": "The works were compared with published values for 30 pairs. The 6 pairs of solid elements, whose values rest on estimated surface energies, were 0.27 J/m² off (root mean square), but the 24 of a metal on a carbide, nitride or boride, mostly measured as liquid drops and then raised by 28% (the median by which the solid metals' calculated surface energies exceed their liquids' measured surface tensions), were 1.3 J/m² too high on average, and their differences hardly beat predicting none (1.15 against 1.26 J/m²). The work functions of 41 faces, nearly all of elements, were 0.31 eV off, and 0.11 eV too low on average. Works between other compounds, and the distance, are unchecked. About a fifth of the library was added after this comparison: most of its magnets, ordered alloys and semimetals, every crystal of over 24 atoms, and those with Pr, Nd or a noble gas.", "properties": {"work of separation": {"bar": "missed, with an error in a change of 1.18 J/m², against a bar of 0.45 and 1.44 for predicting no change", "least_change_taken_as_resolved": "1.45 J/m²"}, "contact potential": {"bar": "missed, with an error in a change of 0.41 eV, against a bar of 0.30 and 0.82 for predicting no change", "least_change_taken_as_resolved": "0.45 eV"}}}, "warnings": ["Nothing tests how far the two crystals would react in time, or whether this interface could be grown. Other faces, endings or oxygen contents can give very different values."], "caution": "Some of these results are doubtful; see the notes after them.", "substrate": {"formula": "Nb4AlC3", "space_group": "P6_3/mmc", "lattice_lengths_A": [3.135, 3.135, 24.262], "face": "(0001)", "cells_in_the_ending": 1, "outer_planes_before_relaxing": "Nb, C at 1.2 Å, Nb at 2.5 Å", "on_the_relaxed_bare_face": "each element's outermost atom lies at a depth of 0.0 Å for Nb, 1.1 Å for C and 9.8 Å for Al", "bare_work_function_eV": 4.6}, "film": {"formula": "SrSn2As2", "space_group": "R-3m", "lattice_lengths_A": [4.23, 4.23, 26.685], "face": "(0001)", "cells_in_the_ending": 1, "outer_planes_before_relaxing": "Sn, As at 1.4 Å", "on_the_relaxed_bare_face": "each element's outermost atom lies at a depth of 0.0 Å for Sn, 1.4 Å for As and 3.4 Å for Sr", "note": "The lattice lengths are the unstrained crystal's, and the bare levels the strained film's.", "bare_work_function_eV": 3.67}, "fit": "4 cells of SrSn₂As₂(0001) on 7 of Nb₄AlC₃(0001), with [11-20] along [5-4-10], in 59.6 Å² and 96 atoms; the film is strained by −1.9% and −1.9% in the plane and +2.3% along its normal", "values": {"work_of_separation_J_per_m2": 1.83, "shortest_distance_across_A": 2.74, "contact_potential_eV": -0.93}, "standard_errors": {"contact_potential_eV": 0.19}, "definitions": {"work_of_separation_J_per_m2": "The energy to part the interface into two relaxed slabs, with the film still strained.", "shortest_distance_across_A": "The shortest distance between an atom of the substrate and one of the film.", "contact_potential_eV": "The film's work function less the substrate's, on the bare faces that join.", "standard_errors": "Rough allowances for tied endings, a field in a slab, charge in r²SCAN's bands or a semimetal's gap on the k-mesh. They aren't statistical, and leave out the method's own error."}, "search": ["the learned potential PET-MAD, with D3's dispersion, relaxed 32 placings of 2 pairs of endings, and has a work of separation of 2.04 J/m² for this one", "Nb₄AlC₃ ends, before relaxing and in one cell of its face, in Nb, C at 1.2 Å, Nb at 2.5 Å", "SrSn₂As₂ ends, before relaxing and in one cell of its face, in Sn, As at 1.4 Å"], "other_endings": ["in the same DFT with Nb₄AlC₃ ending in Al, Nb at 2.3 Å, which ranks 0.54 J/m² behind: contact potential −0.61 eV and work of separation 1.28 J/m², with a bare work function of 4.28 eV for Nb₄AlC₃ and Sn–Al nearest across (its joined cell's furthest atom, of Sn, moved 0.30 Å)"], "bonding": "shortest distance across 2.74 Å (Sn–Nb, the film's atom first); contacts within 1.17 times their covalent radii and 0.7 Å of both atoms' shortest: Sn–Nb 15.1 per nm² at 2.74–3.48 Å", "structure": {"cell_A": [[-1.568, 8.146, 0.0], [-6.271, -5.43, 0.0], [0.0, 0.0, 43.2]], "symbols": "Al Nb C Nb C Nb C Nb Al Nb C Nb C Nb C Nb Al Nb C Nb C Nb C Nb Al Nb C Nb C Nb C Nb Al Nb C Nb C Nb C Nb Al Nb C Nb C Nb C Nb Al Nb C Nb C Nb C Nb Sn As Sr As Sn Sn As Sr As Sn Sn As Sr As Sn Sn As Sr As Sn Sn As Sr As Sn Sn As Sr As Sn Sn As Sr As Sn Sn As Sr As Sn", "substrate_atoms": 56, "positions_from_the_learned_potential_A": [[-3.13, -1.81, 7.49], [-4.71, -2.71, 9.69], [-4.7, -0.91, 10.87], [-3.14, -1.81, 12.17], [-4.71, -2.72, 13.51], [-4.69, -0.91, 14.84], [-3.16, -1.81, 16.18], [-4.7, -2.71, 17.41], [-4.7, 0.9, 7.49], [-6.27, 0.0, 9.69], [-6.27, 1.81, 10.87], [-4.71, 0.91, 12.17], [-6.27, 0.0, 13.51], [-6.27, 1.84, 14.83], [-4.7, 0.91, 16.15], [-6.28, -0.0, 17.24], [-1.56, 0.9, 7.49], [-3.14, 0.0, 9.69], [-3.14, 1.81, 10.87], [-1.57, 0.91, 12.17], [-3.14, 0.0, 13.5], [-3.14, 1.81, 14.83], [-1.58, 0.91, 16.16], [-3.14, 0.01, 17.3], [-3.13, 3.62, 7.49], [-4.71, 2.72, 9.69], [-4.7, 4.53, 10.87], [-3.14, 3.62, 12.17], [-4.7, 2.72, 13.51], [-4.7, 4.53, 14.85], [-3.15, 3.6, 16.15], [-4.7, 2.7, 17.33], [-6.27, 3.62, 7.49], [-0.0, 0.0, 9.69], [-6.27, -3.62, 10.87], [-6.27, 3.62, 12.17], [-0.01, 0.0, 13.51], [-6.27, -3.62, 14.86], [-6.27, 3.66, 16.19], [-7.83, 2.7, 17.29], [-6.27, -1.81, 7.49], [-1.57, 2.72, 9.69], [-1.57, 4.53, 10.87], [-6.27, -1.81, 12.17], [-1.56, 2.71, 13.51], [-1.56, 4.51, 14.84], [-6.24, -1.83, 16.16], [-1.58, 2.72, 17.31], [-1.56, 6.33, 7.49], [-3.14, 5.43, 9.69], [-1.57, -0.91, 10.87], [-1.57, 6.34, 12.17], [-3.14, 5.43, 13.51], [-1.58, -0.9, 14.83], [-1.59, 6.34, 16.11], [-3.14, 5.43, 17.28], [-3.69, 6.28, 35.71], [-4.48, 4.02, 34.29], [-2.13, 4.48, 32.33], [-3.69, 6.28, 30.32], [-1.34, 6.74, 28.93], [-2.13, 4.47, 26.63], [-3.69, 6.29, 25.24], [-4.47, 4.02, 23.27], [-2.14, 4.54, 21.32], [-2.06, -1.69, 19.81], [-2.91, 2.21, 35.71], [-3.7, -0.05, 34.29], [-1.34, 0.4, 32.33], [-2.91, 2.21, 30.32], [-0.56, 2.66, 28.93], [-1.34, 0.4, 26.63], [-2.91, 2.21, 25.24], [-3.72, -0.08, 23.26], [-1.4, 0.46, 21.3], [-2.92, 2.33, 19.81], [-6.83, 3.57, 35.71], [-1.34, 6.74, 34.29], [-5.26, 1.76, 32.33], [-6.83, 3.57, 30.32], [-4.48, 4.02, 28.93], [-5.26, 1.76, 26.63], [-6.83, 3.57, 25.24], [-1.33, 6.77, 23.27], [-5.2, 1.75, 21.2], [-6.86, 3.42, 19.82], [-6.05, -0.5, 35.71], [-0.56, 2.66, 34.29], [-4.48, -2.31, 32.33], [-6.04, -0.5, 30.32], [-3.69, -0.05, 28.93], [-4.48, -2.32, 26.63], [-6.05, -0.5, 25.24], [-0.56, 2.67, 23.27], [-4.47, -2.42, 21.1], [-6.07, -0.66, 19.86]], "relaxed_positions_A": [[-3.13, -1.81, 7.49], [-4.71, -2.71, 9.69], [-4.7, -0.91, 10.87], [-3.14, -1.81, 12.17], [-4.7, -2.72, 13.5], [-4.7, -0.9, 14.84], [-3.15, -1.8, 16.14], [-4.7, -2.71, 17.33], [-4.7, 0.9, 7.49], [-6.27, 0.0, 9.69], [-6.27, 1.81, 10.87], [-4.71, 0.91, 12.17], [-6.27, 0.0, 13.49], [-6.27, 1.82, 14.83], [-4.69, 0.91, 16.15], [-6.26, -0.01, 17.26], [-1.56, 0.9, 7.49], [-3.14, 0.0, 9.69], [-3.14, 1.81, 10.87], [-1.57, 0.91, 12.17], [-3.14, 0.0, 13.49], [-3.14, 1.81, 14.83], [-1.57, 0.91, 16.16], [-3.14, 0.01, 17.29], [-3.13, 3.62, 7.49], [-4.71, 2.72, 9.69], [-4.7, 4.53, 10.87], [-3.14, 3.62, 12.17], [-4.7, 2.72, 13.5], [-4.71, 4.53, 14.84], [-3.15, 3.61, 16.15], [-4.69, 2.72, 17.32], [-6.27, 3.62, 7.49], [-0.0, 0.0, 9.69], [-6.27, -3.62, 10.87], [-6.27, 3.62, 12.17], [0.0, 0.0, 13.49], [-6.27, -3.61, 14.84], [-6.26, 3.64, 16.14], [-7.81, 2.72, 17.27], [-6.27, -1.81, 7.49], [-1.57, 2.72, 9.69], [-1.57, 4.53, 10.87], [-6.27, -1.81, 12.17], [-1.57, 2.71, 13.49], [-1.57, 4.52, 14.84], [-6.26, -1.82, 16.15], [-1.58, 2.7, 17.3], [-1.56, 6.33, 7.49], [-3.14, 5.43, 9.69], [-1.57, -0.91, 10.87], [-1.57, 6.34, 12.17], [-3.14, 5.43, 13.49], [-1.57, -0.89, 14.83], [-1.57, 6.34, 16.14], [-3.16, 5.45, 17.28], [-3.68, 6.22, 35.82], [-4.47, 3.96, 34.4], [-2.12, 4.41, 32.44], [-3.68, 6.22, 30.43], [-1.33, 6.67, 29.04], [-2.12, 4.41, 26.74], [-3.68, 6.22, 25.35], [-4.44, 3.99, 23.36], [-2.04, 4.42, 21.49], [-2.02, -1.97, 19.93], [-2.9, 2.15, 35.82], [-3.68, -0.11, 34.4], [-1.33, 0.34, 32.44], [-2.9, 2.15, 30.43], [-0.55, 2.6, 29.04], [-1.33, 0.34, 26.74], [-2.9, 2.15, 25.35], [-3.74, -0.12, 23.34], [-1.42, 0.27, 21.4], [-2.75, 2.25, 19.9], [-6.82, 3.5, 35.82], [-1.33, 6.67, 34.4], [-5.25, 1.7, 32.44], [-6.82, 3.5, 30.43], [-4.47, 3.96, 29.04], [-5.25, 1.69, 26.74], [-6.82, 3.51, 25.35], [-1.29, 6.71, 23.36], [-5.14, 1.8, 21.25], [-6.92, 3.39, 19.85], [-6.04, -0.57, 35.82], [-0.55, 2.6, 34.4], [-4.47, -2.38, 32.44], [-6.03, -0.57, 30.43], [-3.68, -0.12, 29.04], [-4.47, -2.38, 26.74], [-6.04, -0.57, 25.35], [-0.54, 2.56, 23.37], [-4.5, -2.46, 21.17], [-6.06, -0.58, 19.93]], "largest_force_eV_per_A": 0.04}, "notes_on_the_results": {"warnings": ["SrSn₂As₂ has few states at its Fermi level, which its faces, strain or doping can therefore move, and it's calculated without spin–orbit coupling. On this k-mesh its slab shows a gap of 0.39 eV, within which that level is unsure, and the standard errors allow half of it."]}, "run_times": ["structure search with the learned potential PET-MAD and D3 (96 atoms): 81 s on 16 vCPUs (AMD EPYC).", "r²SCAN+rVV10 relaxation of a slab in our DFT code, 5 runs (40 to 96 atoms): 53 to 240 s each on 16 vCPUs (AMD EPYC, Intel Xeon).", "r²SCAN+rVV10 single point of a slab in our DFT code, 2 runs (96 atoms): 278 to 291 s each on 60 vCPUs (Intel Xeon).", "r²SCAN+rVV10 single point of a slab in our DFT code, 3 runs (40 to 56 atoms): 115 to 252 s each on 16 vCPUs (AMD EPYC, Intel Xeon)."]}